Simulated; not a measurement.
{"formula": "SrYPuO6", "space_group": "P-31c", "property": "magnetic ground state among collinear orders", "method": {"name": "r²SCAN", "program": "dft", "known_error": "On compounds of Ce, Yb and the actinides in our tests, it told rightly whether a magnet has a net moment or is an antiferromagnet in 29 of 41, and gave moments to 30 of 43 that have no magnetic order."}, "notes": ["The moments are spins alone, and a site's is that within a sphere whose radius is about 0.4 of its atom's shortest bond.", "The values with spin–orbit coupling rest on a further run, with no atom moved and the spins started along c. All the others leave it out. A small change in an actinide's spin doesn't show that the coupling matters little.", "A partly filled 5f shell has several states in r²SCAN, and a calculation can end in one that is up to 0.1 eV per atom above the lowest, with another gap and another ranking of the magnetic orders.", "The moments on plutonium are the spins alone, without the orbital moment, which opposes the spin and is usually as large or larger. The real moments on plutonium, and their order, may be quite different, or they may vanish.", "r²SCAN puts the filled 5f levels of plutonium too high and the empty ones too low, so the real gap may be much wider than r²SCAN's, as it was by 1.5 to 2 eV in our tests of three dioxides.", "With spin–orbit coupling a gap in r²SCAN is usually too narrow, so it needn't be nearer the real one than the gap without."], "caution": "Some of these results are doubtful; see the notes after them.", "values": {"magnetic_order": "ferromagnetic", "kind_of_order_is_decided_in_this_method": false, "net_moment_μB_per_formula_unit": 1.0, "magnetisation_T": 0.081, "site_moments_μB": {"Pu": 1.16, "O": -0.06}, "with_spin_orbit": {"sizes_of_spin_moments_μB": {"Pu": 1.06}, "net_spin_moment_μB_per_formula_unit": 0.96}, "without_it_on_the_same_k_points": {"sizes_of_spin_moments_μB": {"Pu": 1.16}, "net_spin_moment_μB_per_formula_unit": 1.0}, "list_of_orders": [{"order": "parallel spins", "energy_meV_per_magnetic_atom": 0}, {"order": "spins opposed in none of the Pu–Pu pairs at 5.77 Å and half at 6.02 Å", "energy_meV_per_magnetic_atom": 0.1}, {"order": "spins opposed in none of the Pu–Pu pairs at 5.77 Å and all at 6.02 Å", "energy_meV_per_magnetic_atom": 0.2}, {"order": "spins opposed in 2/3 of the Pu–Pu pairs at 5.77 Å and 1/3 at 6.02 Å", "energy_meV_per_magnetic_atom": 0.2}]}, "structure": {"cell": {"a": 5.77, "c": 10.027}, "sites": [["Sr", "2b", 0, 0, 0], ["Y", "2c", "1/3", "2/3", 0.25], ["Pu", "2d", "2/3", "1/3", 0.25], ["O", "12i", 0.0335, 0.3833, 0.6424]], "relaxed_in": "r²SCAN", "starting_structure": "a calculated one from the Alexandria database"}, "ground_state": {"method": "r²SCAN", "program": "dft", "energy_above_hull_meV_per_atom": 67}, "notes_on_the_results": {"notes": ["By their coarse meshes of k-points, the list's energies can be several meV off.", "The lowest orders that were compared lie within 1 meV per magnetic atom of each other, so in this method the crystal would order only below about 10 K, if at all, unless other pairs of spins couple more strongly.", "The magnetic order is undecided, since the lowest states are too close to rank with confidence. One of them has opposed spins and no net moment, and the values are for another.", "This is the lowest state found from seven collinear starts. The list's distances and energies, per Pu, are from rougher runs with fewer k-points, on the structure relaxed from parallel spins. The gap depends on the order: in r²SCAN and on the same k-points, another state, with opposed spins and no net moment, has a gap that is 0.09 eV wider. The list leaves out further states, from +0.3 up."]}}